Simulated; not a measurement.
{"material": "amorphous SiO₂/largely crystalline HfO₂ with an oxide layer of 50% Eu and 50% Zr", "family": "dipole layers between amorphous silica and largely crystalline hafnia", "design": {"dopant": "Zr", "codopant": "Eu", "share": 50}, "added_cations_1e14_per_cm2": {"Eu": 3.63, "Zr": 3.63}, "method": "Learned potentials made this structure. NEP89 quenched the two films, and PET-MAD relaxed them, and then, with every mass set to 25 u, melted the middle of the stack at 5000 K, held it at 3200 K for 4.5 ps, cooled it to 1400 K in 9 ps and then to 100 K, and relaxed it. r²SCAN in VASP at 420 eV (PAW, Γ point, dipole correction) then relaxed it for up to 12 steps, towards 0.12 eV/Å. Atoms tagged 0 stayed where the potentials put them, and those tagged 2 moved as one body. A threshold shift is the vacuum step of a blank, which is the same stack with a layer of HfO₂, less this stack's. The learned potential is poor for open 4f shells, so it melted Y in place of Eu, and only the DFT relaxation tells the two apart. There Eu is trivalent, with its 4f electrons held in the core, so their levels are left out of the gap. Our DFT code has no PAW file of Eu, Gd or Yb with 4f in the core, so VASP calculated these cells. The undoped ones are our DFT code's.", "check_against_measurements": "This method missed its check: for six elements, differences between mean shifts were 0.32 V off, where 0.25 was allowed and predicting no change gives 0.44. That supports a large change's direction, and not its size. The other quantities are unchecked. No measured shift was compared for Eu. No measured shift was compared for Zr.", "limits": "There is no silicon channel, gate metal or fixed charge, and the layer was put at the interface by hand. The potentials have no explicit long-range electrostatics. PET-MAD's energies favour large dipoles more than r²SCAN's do, so it probably exaggerates differences between layers. The slab's free faces can set its gap. The melt's height is fixed by an assumed volume for each oxide, which the added thickness mostly repeats.", "note": "This is one small glass. Its step scatters from glass to glass by 0.6 to 1.2 V, depending on the layer, so only the mean of many is a prediction. A state's shares are of its weight inside VASP's PAW spheres, and another division would give other shares.", "zero_of_the_shifts": "The blank only adds HfO₂ to HfO₂, which should shift nothing, yet its vacuum step lies 0.26 ± 0.05 V from that of the stack with no layer, for an unknown cause. So the zero of these shifts is unsure by about that much, and those from the blank were mostly more negative than the measured ones.", "threshold_shift_of_all_cells_V": {"mean": -0.274, "standard_error": 0.07, "cells": 127, "mean_from_the_stack_with_no_layer": -0.013}, "r2SCAN": {"vacuum_step_hafnia_less_silica_eV": -2.22, "slab_gap_eV": 4.073, "highest_filled_state_shares": {"O": 0.91, "Si": 0.01, "Hf": 0.0, "Zr": 0.01, "Eu": 0.07}, "lowest_empty_state_shares": {"O": 0.12, "Si": 0.0, "Hf": 0.24, "Zr": 0.45, "Eu": 0.18}, "threshold_shift_V": 0.276, "largest_force_left_eV_per_angstrom": 0.162, "dopants": {"Eu": {"effective_coordination_number": 5.17, "oxygen_bond_angstrom": 2.297, "share_of_its_oxygens_on_Si": 0.4, "share_of_its_oxygens_on_Hf": 0.45}, "Zr": {"effective_coordination_number": 4.89, "oxygen_bond_angstrom": 2.066, "share_of_its_oxygens_on_Si": 0.32, "share_of_its_oxygens_on_Hf": 0.53}}, "Si_O_Si_bridges": 43, "oxygens_on_one_Si": 10, "O_O_bonds": 0}, "structure_from_the_learned_potentials": {"cell_angstrom": [10.5, 10.5, 29.0], "elements": "O O O O O Si Si O Si Si Si Si O O O O O O Si O O O Si O Si Si O Si Si O O O O O O Si O O O O Si O O O O Si Si Si O O O Si Si Si O O O O O O O Si O O O Si O O Si Si O O Hf Hf O Hf Hf O Hf O O O O O Hf O O O O Hf O O Hf Hf Hf Hf Hf O Hf O O Hf Hf O O O O O O O O Hf O O Hf O Hf O O O O O Hf O O Hf O O O O O Hf O O O O Hf O Hf O O O Hf O O O O O Zr O Eu Eu Zr Zr O O Zr Eu O O O O O Eu O O", "tags": "1110001010101101001111000100110001011100111010110101001111011100011100002121211222111211111221211111222121112222222222212111111221222111211212221111111111111111111111", "positions_angstrom": [[8.256, 0.595, 10.322], [1.254, 8.045, 9.532], [9.158, 4.066, 15.885], [3.056, 2.138, 5.147], [9.836, 2.84, 7.44], [6.588, 8.017, 8.396], [0.079, 7.997, 10.651], [6.633, 6.939, 7.192], [2.789, 8.214, 9.186], [5.746, 5.693, 6.704], [7.946, 3.235, 12.964], [9.728, 3.36, 5.885], [8.191, 0.099, 13.052], [3.847, 1.312, 18.107], [7.892, 8.933, 8.242], [2.699, 0.168, 11.315], [4.562, 0.267, 6.314], [6.863, 2.815, 7.38], [5.133, 8.016, 11.146], [10.179, 3.897, 10.436], [7.38, 2.503, 14.334], [6.28, 7.696, 9.992], [1.737, 2.535, 5.98], [1.404, 1.349, 7.057], [3.181, 6.99, 6.56], [0.208, 5.358, 9.932], [0.522, 5.616, 8.389], [4.098, 9.515, 7.181], [8.988, 0.767, 11.823], [3.85, 0.41, 13.84], [2.936, 9.624, 8.332], [5.341, 8.984, 8.07], [10.031, 4.957, 6.01], [9.585, 9.108, 10.123], [1.696, 6.51, 6.159], [1.351, 1.037, 10.987], [5.088, 9.504, 11.853], [2.5, 10.093, 16.472], [3.284, 7.019, 8.194], [5.412, 4.876, 8.066], [4.089, 0.27, 12.226], [0.794, 1.317, 9.475], [3.652, 7.945, 10.509], [1.871, 3.975, 6.749], [6.825, 3.4, 11.837], [6.883, 3.196, 5.785], [9.088, 5.35, 14.816], [0.831, 3.803, 11.662], [3.531, 8.483, 6.058], [0.635, 4.19, 13.184], [0.426, 2.668, 5.025], [4.704, 5.467, 12.915], [5.512, 3.273, 8.18], [0.095, 1.511, 8.012], [9.782, 6.568, 10.434], [10.309, 6.326, 14.744], [1.51, 5.254, 11.003], [8.476, 4.692, 13.432], [6.562, 4.777, 5.655], [4.841, 1.654, 11.857], [9.103, 2.346, 12.282], [8.746, 10.03, 9.13], [9.449, 0.382, 7.914], [4.343, 6.039, 5.98], [8.344, 2.953, 5.177], [5.353, 3.062, 11.3], [5.435, 2.871, 9.705], [5.282, 6.849, 12.276], [0.892, 5.282, 6.85], [4.426, 1.811, 5.938], [4.299, 2.592, 7.361], [5.72, 2.302, 5.09], [7.361, 1.807, 23.545], [0.428, 2.778, 19.836], [2.108, 0.663, 23.965], [0.293, 8.036, 19.835], [3.861, 1.814, 23.545], [5.632, 6.899, 20.132], [9.153, 0.22, 18.404], [2.106, 5.917, 23.973], [0.358, 3.067, 21.966], [9.108, 8.357, 23.914], [5.64, 9.462, 20.242], [5.736, 0.217, 16.297], [3.846, 2.765, 19.793], [5.613, 0.663, 23.968], [3.754, 4.182, 18.336], [2.079, 6.944, 20.021], [3.896, 6.748, 18.328], [7.353, 2.73, 19.8], [7.317, 4.066, 18.215], [0.356, 5.592, 22.158], [3.856, 7.067, 23.542], [2.122, 0.117, 18.542], [9.109, 9.724, 22.436], [5.56, 5.415, 18.672], [7.355, 8.076, 19.852], [9.188, 1.659, 19.918], [9.069, 5.437, 18.663], [9.05, 6.881, 20.125], [9.106, 5.915, 23.975], [0.358, 1.81, 23.546], [5.61, 9.728, 22.44], [0.088, 0.409, 11.78], [5.608, 5.919, 23.972], [2.147, 9.458, 20.268], [0.48, 1.398, 18.148], [2.144, 1.643, 20.012], [7.361, 0.342, 22.147], [5.608, 3.105, 23.92], [9.109, 3.102, 23.928], [2.108, 9.731, 22.436], [2.105, 8.358, 23.908], [0.358, 8.318, 21.955], [7.359, 7.064, 23.545], [0.358, 0.345, 22.15], [9.108, 4.474, 22.453], [7.368, 3.065, 21.966], [5.605, 8.359, 23.914], [2.303, 6.114, 16.555], [3.859, 8.319, 21.956], [0.377, 4.028, 18.19], [2.041, 5.506, 18.566], [3.912, 9.244, 18.322], [9.112, 4.188, 20.246], [5.674, 0.198, 18.435], [7.356, 6.61, 18.288], [7.363, 8.314, 21.958], [3.857, 5.591, 22.159], [9.159, 0.88, 16.315], [3.862, 0.345, 22.152], [5.608, 4.479, 22.45], [2.11, 3.104, 23.92], [7.375, 1.309, 18.306], [5.615, 4.139, 20.28], [5.487, 5.406, 16.653], [0.357, 7.066, 23.542], [4.64, 7.962, 15.627], [3.903, 8.034, 19.943], [9.107, 0.658, 23.966], [9.061, 9.451, 20.206], [7.36, 5.591, 22.158], [2.106, 4.478, 22.449], [3.86, 3.067, 21.963], [2.358, 2.612, 15.742], [5.571, 1.658, 19.952], [7.316, 9.253, 18.168], [5.086, 2.834, 15.907], [3.163, 8.051, 16.689], [4.454, 4.344, 11.746], [0.219, 2.588, 16.277], [1.235, 6.312, 13.16], [6.729, 4.045, 15.707], [3.864, 1.116, 15.724], [2.043, 4.2, 20.281], [5.568, 4.78, 14.117], [7.666, 0.314, 15.018], [6.704, 7.673, 16.309], [1.763, 2.514, 11.515], [7.733, 5.979, 15.483], [7.898, 8.977, 15.265], [3.294, 5.742, 13.697], [0.23, 6.561, 18.338], [3.621, 4.533, 15.628], [0.642, 8.056, 12.12], [0.373, 9.371, 18.321]]}, "structure_after_r2SCAN": {"cell_angstrom": [10.5, 10.5, 29.0], "elements": "O O O O O Si Si O Si Si Si Si O O O O O O Si O O O Si O Si Si O Si Si O O O O O O Si O O O O Si O O O O Si Si Si O O O Si Si Si O O O O O O O Si O O O Si O O Si Si O O Hf Hf O Hf Hf O Hf O O O O O Hf O O O O Hf O O Hf Hf Hf Hf Hf O Hf O O Hf Hf O O O O O O O O Hf O O Hf O Hf O O O O O Hf O O Hf O O O O O Hf O O O O Hf O Hf O O O Hf O O O O O Zr O Eu Eu Zr Zr O O Zr Eu O O O O O Eu O O", "tags": "1110001010101101001111000100110001011100111010110101001111011100011100002121211222111211111221211111222121112222222222212111111221222111211212221111111111111111111111", "positions_angstrom": [[8.241, 0.686, 10.225], [1.225, 8.061, 9.497], [8.716, 4.492, 15.889], [3.056, 2.138, 5.147], [9.836, 2.84, 7.44], [6.588, 8.017, 8.396], [0.057, 8.049, 10.616], [6.633, 6.939, 7.192], [2.767, 8.218, 9.17], [5.746, 5.693, 6.704], [7.906, 3.294, 12.842], [9.728, 3.36, 5.885], [7.994, 0.199, 12.84], [3.39, 1.24, 17.704], [7.892, 8.933, 8.242], [2.662, 0.228, 11.098], [4.562, 0.267, 6.314], [6.863, 2.815, 7.38], [5.119, 8.041, 11.091], [10.117, 3.945, 10.495], [7.371, 2.606, 14.244], [6.283, 7.688, 9.98], [1.737, 2.535, 5.98], [1.404, 1.349, 7.057], [3.181, 6.99, 6.56], [0.178, 5.383, 9.944], [0.522, 5.616, 8.389], [4.098, 9.515, 7.181], [8.945, 0.835, 11.722], [3.576, 0.272, 13.598], [2.936, 9.624, 8.332], [5.341, 8.984, 8.07], [10.031, 4.957, 6.01], [9.553, 9.167, 10.126], [1.696, 6.51, 6.159], [1.298, 1.108, 10.967], [5.083, 9.571, 11.709], [1.965, 10.064, 16.076], [3.284, 7.019, 8.194], [5.412, 4.876, 8.066], [4.009, 0.28, 12.043], [0.755, 1.437, 9.482], [3.625, 7.956, 10.495], [1.871, 3.975, 6.749], [6.801, 3.35, 11.705], [6.883, 3.196, 5.785], [8.612, 5.628, 14.624], [0.745, 3.857, 11.757], [3.531, 8.483, 6.058], [0.558, 4.193, 13.322], [0.426, 2.668, 5.025], [4.552, 5.46, 12.621], [5.512, 3.273, 8.18], [0.095, 1.511, 8.012], [9.76, 6.619, 10.416], [9.77, 6.67, 14.601], [1.415, 5.298, 11.099], [8.432, 4.767, 13.23], [6.562, 4.777, 5.655], [4.744, 1.721, 11.89], [9.12, 2.394, 12.269], [8.718, 10.055, 9.101], [9.449, 0.382, 7.914], [4.343, 6.039, 5.98], [8.344, 2.953, 5.177], [5.313, 3.052, 11.191], [5.453, 2.695, 9.642], [5.259, 6.877, 12.223], [0.892, 5.282, 6.85], [4.426, 1.811, 5.938], [4.299, 2.592, 7.361], [5.72, 2.302, 5.09], [6.867, 1.763, 23.023], [-0.043, 2.752, 19.335], [1.614, 0.619, 23.442], [-0.208, 7.969, 19.336], [3.366, 1.77, 23.023], [5.13, 6.879, 19.623], [8.702, 0.195, 17.985], [1.611, 5.873, 23.45], [-0.137, 3.023, 21.444], [8.614, 8.313, 23.392], [5.142, 9.421, 19.779], [5.304, 0.064, 15.948], [3.368, 2.723, 19.305], [5.118, 0.619, 23.446], [3.254, 4.129, 17.847], [1.582, 6.914, 19.514], [3.361, 6.692, 17.841], [6.873, 2.692, 19.317], [6.732, 3.987, 17.714], [-0.139, 5.548, 21.636], [3.362, 7.023, 23.02], [1.609, 0.104, 18.086], [8.614, 9.68, 21.914], [5.046, 5.394, 18.205], [6.894, 7.986, 19.361], [8.721, 1.64, 19.461], [8.609, 5.369, 18.047], [8.578, 6.84, 19.573], [8.612, 5.871, 23.453], [-0.137, 1.766, 23.023], [5.115, 9.684, 21.918], [0.043, 0.45, 11.758], [5.114, 5.875, 23.45], [1.688, 9.427, 19.77], [0.001, 1.375, 17.692], [1.661, 1.629, 19.539], [6.866, 0.298, 21.625], [5.113, 3.061, 23.398], [8.615, 3.058, 23.406], [1.613, 9.687, 21.914], [1.61, 8.314, 23.386], [-0.137, 8.274, 21.433], [6.864, 7.02, 23.022], [-0.137, 0.301, 21.628], [8.613, 4.43, 21.931], [6.873, 3.021, 21.444], [5.11, 8.315, 23.392], [1.779, 6.072, 15.992], [3.364, 8.275, 21.434], [-0.007, 3.977, 17.702], [1.55, 5.464, 18.071], [3.476, 9.186, 17.83], [8.613, 4.158, 19.673], [5.216, 0.138, 18.054], [6.858, 6.528, 17.804], [6.868, 8.27, 21.436], [3.363, 5.547, 21.637], [8.716, 0.8, 15.961], [3.367, 0.301, 21.63], [5.114, 4.435, 21.928], [1.616, 3.06, 23.398], [6.908, 1.251, 17.886], [5.11, 4.111, 19.795], [4.953, 5.404, 16.215], [-0.138, 7.022, 23.02], [3.959, 7.975, 15.081], [3.401, 7.998, 19.44], [8.612, 0.614, 23.444], [8.579, 9.401, 19.74], [6.866, 5.547, 21.636], [1.611, 4.434, 21.927], [3.366, 3.023, 21.441], [1.926, 2.456, 15.416], [5.098, 1.639, 19.508], [6.848, 9.207, 17.746], [4.731, 2.708, 15.542], [2.576, 8.029, 16.257], [4.44, 4.414, 11.362], [-0.28, 2.616, 15.712], [1.009, 6.467, 13.295], [6.307, 4.036, 15.47], [3.44, 1.026, 15.423], [1.559, 4.185, 19.792], [5.289, 4.567, 13.762], [7.213, 0.303, 14.702], [6.06, 7.781, 15.868], [1.673, 2.552, 11.614], [7.098, 6.066, 14.979], [7.43, 8.953, 14.807], [3.117, 5.722, 13.313], [-0.238, 6.511, 17.837], [3.17, 4.386, 15.16], [0.621, 8.173, 12.083], [-0.112, 9.34, 17.876]]}, "run_times": ["melt and quench of 2 cells with the learned potential PET-MAD, 64 runs (166 atoms): 3,130 to 5,239 s each on 4 vCPUs (AMD EPYC, Intel Xeon).", "r²SCAN relaxation in VASP, 128 runs (166 atoms): 823 to 12,157 s each on 16 vCPUs (AMD EPYC, Intel Xeon).", "HSE06 single point in VASP, 4 runs (166 atoms): 1,653 to 2,322 s each on 16 vCPUs (AMD EPYC, Intel Xeon)."]}